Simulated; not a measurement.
{"material": "amorphous Ni₄₁Cu₂₄Al₂₃P₁₂", "family": "amorphous metals", "design": {"base": "Ni", "second": "P", "second_percent": 12, "third": "Al", "third_percent": 23, "fourth": "Cu", "fourth_percent": 24}, "nominal_atomic_percent": {"Al": 23.0, "Cu": 24.0, "Ni": 41.0, "P": 12.0}, "method": "One cell of this glass, which learned potentials quenched from the melt and DFT then relaxed. One cell's values scatter about the glass's. So fast a quench leaves more disorder than a real glass has, and the composition may really crystallise or unmix. VASP then calculated the cells in r²SCAN at one k-point, without spin. A cell counts as relaxed if no force is over 0.15 eV/Å. For the moduli, our DFT code relaxed the atoms of this cell further, to a tolerance of 0.01 eV/Å, in r²SCAN at one k-point, at VASP's volume and with spin treated as in VASP. Atoms moved by up to 0.72 Å, so the moduli are of a slightly different structure from the other values'. Our DFT code then relaxed the atoms again under each of six strains, at ±1%. A cell gives no moduli if an atom then moves by over 0.15 Å. One k-point is coarse for a metal, so a finer mesh could move the moduli either way. The moduli are Voigt's averages, an upper bound. Neighbours are counted within the mean of their solid-angle shells (but within 0.4 Å of the sum of their covalent radii for a pair of B or P with B, Si, P or Ge), and their means are over the atoms. The mean bond length averages each kind of bond's median. The formation energy is from the elements' crystals and molecules, whose runs had their own cutoff and k-meshes, with no correction.", "check_against_measurements": {"summary": "Against measurements on amorphous metals, this method's mean error, and its root-mean-square error in a change, were: density 3% high and 9% (31 cases); Young's modulus 9% low and 17% (58 cases, and 2 with no value). Over amorphous materials of all sorts, they were 1% high and 2% for 50 bond lengths, and 1% high and 13% for 53 coordination numbers. No formation energy or thermal conductivity was compared. Magnetisations were compared almost only for alloys rich in Fe, Co and Ni. The spins start parallel, so a dilute alloy can keep a moment here and really be no ferromagnet, as Co₄₅Y₅₅ did, with 0.12 T. Moduli for which DFT relaxed the atoms under strain, as here, weren't compared with measurements. In those that were, a learned potential proposed how the atoms shift, which relaxes them less fully, and so gives stiffer values. So this record's method is probably further below measured moduli, on average, than that comparison shows.", "properties": {"density": {"bar": "missed, with an error in a change of 9%, against a bar of 5.5% and 80% for predicting no change", "least_change_taken_as_resolved": "10%"}, "Young's modulus": {"bar": "unchecked", "least_change_taken_as_resolved": "22%"}}}, "known_limit": "The mean bond length averages each kind of bond's median length, by their numbers. So it isn't a true mean, and can't show a tail of long bonds.", "atoms_in_the_cell": {"Al": 23, "Cu": 25, "Ni": 42, "P": 12}, "density_g_per_cm3": 6.93, "youngs_modulus_gpa": 115.778, "mean_coordination": 12.02, "mean_bond_length_angstrom": 2.553, "formation_energy_ev_per_atom": -0.319, "bulk_modulus_gpa": 159.429, "shear_modulus_gpa": 41.98, "failures": [], "structure_from_the_learned_potential": {"cubic_cell_side_angstrom": 10.665, "positions_angstrom": {"Al": [[7.442, 0.092, 1.614], [3.334, 3.948, 7.276], [8.485, 8.798, 10.192], [5.692, 1.283, 4.885], [6.231, 10.42, 6.991], [9.471, 4.984, 9.041], [9.721, 3.69, 3.929], [3.034, 0.349, 4.235], [10.215, 0.412, 0.505], [6.144, 5.811, 8.423], [9.238, 10.311, 5.461], [9.447, 3.601, 6.648], [1.739, 1.991, 6.386], [6.856, 5.878, 1.829], [5.417, 3.886, 3.874], [3.343, 2.29, 0.49], [7.277, 2.59, 0.21], [4.68, 5.609, 0.204], [0.802, 9.067, 3.73], [2.305, 6.749, 2.367], [9.301, 4.216, 1.169], [1.883, 8.933, 0.503], [5.589, 8.236, 2.792]], "Cu": [[0.533, 6.522, 4.358], [3.552, 10.553, 1.298], [10.483, 8.268, 5.915], [3.709, 6.34, 7.912], [5.58, 4.511, 6.404], [7.414, 3.413, 8.133], [7.805, 8.301, 1.899], [10.224, 8.543, 1.385], [5.586, 7.051, 6.26], [6.445, 8.476, 8.35], [5.783, 9.423, 0.563], [1.372, 5.759, 8.471], [5.223, 3.503, 9.41], [2.903, 4.263, 9.645], [7.819, 8.157, 6.243], [4.043, 8.793, 7.402], [4.881, 9.401, 5.121], [7.053, 0.074, 9.629], [2.418, 6.528, 10.455], [6.841, 5.852, 4.335], [6.367, 1.953, 2.611], [9.083, 8.246, 3.929], [7.178, 9.791, 4.081], [8.204, 1.45, 4.052], [1.128, 10.313, 6.148]], "Ni": [[3.974, 10.138, 9.529], [0.117, 7.199, 9.978], [0.853, 2.536, 1.377], [4.599, 5.923, 2.841], [3.608, 0.424, 6.658], [5.383, 3.744, 1.34], [1.399, 0.11, 2.249], [8.749, 6.517, 0.479], [5.437, 1.179, 0.478], [0.221, 1.111, 8.281], [7.406, 3.398, 5.257], [4.002, 7.868, 0.976], [0.861, 4.772, 2.705], [10.271, 5.949, 6.858], [1.524, 8.129, 7.763], [7.203, 4.845, 10.274], [5.396, 2.171, 7.097], [7.804, 5.466, 6.694], [8.966, 1.969, 1.806], [0.662, 4.654, 10.608], [10.308, 1.798, 5.382], [8.305, 6.924, 8.69], [6.43, 7.235, 10.492], [3.153, 8.855, 3.101], [9.437, 10.292, 2.797], [7.95, 1.438, 6.504], [3.733, 2.748, 5.241], [3.573, 5.361, 5.259], [1.799, 0.565, 10.326], [2.383, 8.248, 5.408], [3.021, 1.955, 8.613], [5.187, 10.582, 2.918], [0.785, 3.551, 7.985], [7.615, 3.893, 2.804], [1.195, 4.279, 5.479], [3.908, 2.205, 2.794], [8.623, 9.889, 7.9], [0.189, 9.569, 9.432], [2.953, 4.454, 1.486], [9.578, 2.723, 9.923], [1.605, 2.348, 3.904], [9.156, 5.924, 2.96]], "P": [[9.977, 8.097, 8.097], [0.072, 6.288, 1.355], [2.105, 10.275, 8.286], [4.135, 7.317, 4.486], [8.675, 1.331, 8.512], [10.565, 1.372, 3.166], [5.131, 1.235, 8.976], [2.816, 4.112, 3.614], [1.141, 2.578, 9.857], [1.801, 6.322, 6.341], [4.496, 7.904, 9.523], [8.94, 6.385, 5.129]]}}, "structure_relaxed_by_dft": {"cubic_cell_side_angstrom": 10.653, "positions_angstrom": {"Al": [[7.473, 0.073, 1.604], [3.335, 3.98, 7.236], [8.515, 8.834, 10.224], [5.667, 1.268, 4.899], [6.167, 10.42, 7.019], [9.459, 5.048, 9.016], [9.732, 3.745, 4.016], [3.05, 0.36, 4.215], [10.235, 0.402, 0.498], [6.091, 5.809, 8.428], [9.246, 10.287, 5.527], [9.455, 3.471, 6.755], [1.772, 1.973, 6.358], [6.89, 5.807, 1.791], [5.433, 3.865, 3.864], [3.326, 2.311, 0.446], [7.264, 2.568, 0.21], [4.686, 5.594, 0.203], [0.833, 9.063, 3.763], [2.334, 6.724, 2.391], [9.288, 4.212, 1.174], [1.821, 8.925, 0.476], [5.621, 8.206, 2.754]], "Cu": [[0.568, 6.496, 4.319], [3.517, 10.511, 1.266], [10.474, 8.206, 5.907], [3.657, 6.351, 7.923], [5.552, 4.555, 6.331], [7.344, 3.412, 8.078], [7.825, 8.259, 1.907], [10.229, 8.533, 1.494], [5.617, 7.08, 6.298], [6.407, 8.52, 8.411], [5.779, 9.416, 0.584], [1.294, 5.831, 8.53], [5.21, 3.546, 9.444], [2.896, 4.297, 9.588], [7.827, 8.165, 6.299], [4.0, 8.764, 7.376], [4.886, 9.382, 5.105], [6.974, 0.098, 9.649], [2.394, 6.51, 10.501], [6.796, 5.9, 4.315], [6.393, 1.932, 2.623], [9.057, 8.248, 3.954], [7.176, 9.822, 4.108], [8.226, 1.464, 4.067], [1.179, 10.255, 6.104]], "Ni": [[4.08, 10.103, 9.463], [0.126, 7.311, 10.03], [0.842, 2.521, 1.354], [4.624, 5.88, 2.798], [3.647, 0.419, 6.644], [5.424, 3.747, 1.372], [1.389, 0.066, 2.229], [8.759, 6.513, 0.465], [5.398, 1.175, 0.539], [0.144, 1.163, 8.158], [7.447, 3.424, 5.29], [3.979, 7.886, 0.96], [0.86, 4.725, 2.687], [10.269, 5.803, 6.772], [1.493, 8.126, 7.739], [7.242, 4.82, 10.222], [5.304, 2.229, 7.12], [7.791, 5.468, 6.705], [8.971, 1.964, 1.78], [0.66, 4.625, 10.591], [10.335, 1.76, 5.371], [8.251, 6.964, 8.712], [6.425, 7.229, 10.531], [3.2, 8.829, 3.13], [9.436, 10.292, 2.831], [7.892, 1.411, 6.483], [3.739, 2.766, 5.208], [3.473, 5.389, 5.209], [1.832, 0.552, 10.233], [2.397, 8.092, 5.387], [2.992, 1.992, 8.545], [5.183, 10.552, 2.885], [0.843, 3.594, 7.988], [7.648, 3.871, 2.88], [1.169, 4.228, 5.44], [3.927, 2.177, 2.753], [8.538, 9.892, 7.944], [0.196, 9.624, 9.342], [2.949, 4.454, 1.441], [9.501, 2.797, 9.827], [1.641, 2.325, 3.881], [9.15, 5.93, 2.96]], "P": [[9.936, 8.1, 8.103], [0.084, 6.27, 1.348], [2.132, 10.256, 8.239], [4.229, 7.273, 4.467], [8.596, 1.328, 8.518], [10.571, 1.396, 3.132], [5.067, 1.313, 9.011], [2.848, 4.081, 3.551], [1.092, 2.549, 9.826], [1.759, 6.244, 6.387], [4.495, 7.83, 9.506], [8.92, 6.38, 5.126]]}}, "run_times": ["melt and quench on the learned potential PET-MAD-S 1.6 (98 atoms): 4,758 s on 4 vCPUs (AMD EPYC).", "tight r²SCAN relaxation in our DFT code, 6 runs (98 to 102 atoms): 23 to 88 s each on 16 vCPUs (AMD EPYC, Intel Xeon).", "r²SCAN relaxations in our DFT code at a strain of each sign, 23 runs (98 to 102 atoms): 38 to 119 s each on 16 vCPUs (AMD EPYC, Intel Xeon)."]}